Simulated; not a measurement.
{"fragment": "CH3O", "formula": "CH3O", "covered_by": "CH2CHCH2*, 3 in the cell, or 3.0 a nm²", "face": "Rh(111)", "about": "Part of a network of reactions for the thermal atomic layer deposition of Rh on itself. The slab was cut from the crystal at rev-vdW-DF2's lattice (a = 3.811 Å), and is 6.6 Å thick, with its lowest 50% of atoms held. In rev-vdW-DF2's tests of this slab with Cl, CO and an adatom, a finer k-mesh than the energies' moved an energy of adsorption by up to 0.01 eV (0.6%), a wider cell (where the site was the same) by 0.04 eV (2.1%), and more held layers by 0.06 eV (3.0%), where the percentages are of those energies' mean size. The clean slab has no moment in rev-vdW-DF2, but r²SCAN+rVV10 has a magnetic state that is 3 meV an atom lower, which isn't used.", "method": "Plane-wave PAW DFT in our DFT code. rev-vdW-DF2 made the structures and vibrations, from starts that learned potentials proposed, and r²SCAN+rVV10, optB88-vdW and RPBE are single points on those structures. optB88-vdW is close kin to rev-vdW-DF2, so their agreement shows little. RPBE has no dispersion, so it binds large fragments too weakly, to the slab and to each other. A star marks what is adsorbed. Energies are electronic, with no zero-point energy unless they say so. PET-MAD ran with D3 dispersion. The slab is Rh64, with its lowest 32 atoms held, in a cell of 1.01 nm² by 22.5 Å, with a dipole correction. Its k-mesh is 2×2 shifted for structures and 3×3 shifted for energies, which are extrapolated from a Gaussian smearing of 0.2 eV. Each energy had a search for lower electronic states. rev-vdW-DF2's also tested for a magnet, and the other methods have spin only where it found one. In a bond or a structure the slab's atoms are marked (s) and the layer's (l), and z is from the slab's highest atom under the layer alone. Atoms count as bonded within 1.22 times the sum of their covalent radii plus 0.1 Å, and hollows of different stacking aren't told apart. Wavenumbers are with the slab held still, so by the reduced mass the stretch of a bond to one of its atoms is too low, by up to about half where that atom is much the lighter. The layer is held still too, so the stretch of a heavy atom's bond to one of its light atoms can be several times too low. The layer's copies are spectators, and whatever the equation names is added to them. Every structure has that same count, which stay whole on the slab but are arranged anew, and its energy is taken against the layer alone, as its own search arranged it, which needn't be the lowest way. What is added can squeeze the spectators into the rest of a small cell, which can cost more than on a wide face at this coverage. Only a metal atom that is added, bare or in a complex, may bond to spectators, and not if one of its ligands is their like. Any other bond to one counts as another species, and so as another step. Whether such a layer would form, or last at a process's temperature, isn't tested here.", "the_layer_alone_in_rev-vdW-DF2": {"copies_by_their_bonds": {"C to 1 Rh (×3)": 3}}, "known_errors": ["Against 9 binding energies of H, O and small molecules on Ru, Rh and Ir, derived from measurements, the mean absolute error was 0.33 eV (29% of the mean size) in rev-vdW-DF2, 0.49 (43%) in r²SCAN+rVV10, 0.33 (29%) in optB88-vdW and 0.29 (25%) in RPBE. In rev-vdW-DF2, all of them were too strong. RPBE's error is mostly that of NH₃ and two alkanes, which it binds too weakly or not at all. In rev-vdW-DF2, 7 differences between them of over 0.2 eV (0.61 on average) were 25% off, and 100% had the right sign. So rev-vdW-DF2 missed our pass mark (0.2 eV and 25%, with differences under 50% off and 85% right in sign). Trends between faces are barely tested. No measured case had a halogen, a precursor or a large ligand, or was on Mo or a compound.", "That check is of clean faces. Among spectators only two values were checked, water's binding among O on Ru and CO's barrier to burning among O on Rh (with 0.44 of a layer, against the measured 0.5), and the mean absolute error was 0.18 eV (20% of the mean size) in rev-vdW-DF2, 0.33 (37%) in r²SCAN+rVV10, 0.18 (21%) in optB88-vdW and 0.27 (30%) in RPBE. These are too few for a pass.", "A lower arrangement may exist. A fragment that is no step's reactant has seldom had such a start.", "Of 161 random states and tops on covered faces, a search twice as long from another seed found one lower by over 0.1 eV for 29 (18%), by 1.12 eV at most, and only a higher one for 25. It found one for 1 of the 2 that had none.", "In 14 random cases with no spin in the narrower cells, VASP's r²SCAN+rVV10 gave the saddles' heights over their two ends within 0.008 eV of this program's on average (1.0% of their mean size), and 0.04 eV at worst."], "search": "The learned potential PET-MAD relaxed 72 starts, and then 32 changes to the lowest. Some were set aside, as it bonded to a spectator (4 starts). Another learned potential relaxed the lowest again. DFT relaxed 5 of the proposed structures.", "reaction": "CH4(g) + H2O(g) → CH3O* + 1.5 H2(g)", "its_energy_eV": {"covered": {"rev-vdW-DF2": 1.02, "r²SCAN+rVV10": 0.96, "optB88-vdW": 0.92, "RPBE": 2.1, "range": "1.18 eV, 94% of their mean size (0.10 eV without RPBE)", "signs": "agree"}, "clean": {"rev-vdW-DF2": 0.84, "r²SCAN+rVV10": 0.79, "optB88-vdW": 0.76, "RPBE": 1.68}}, "rise_from_the_clean_face_eV": {"rev-vdW-DF2": 0.18, "r²SCAN+rVV10": 0.16, "optB88-vdW": 0.15, "RPBE": 0.43, "range": "0.28 eV, 122% of their mean size (0.03 eV without RPBE)", "signs": "agree"}, "in_rev-vdW-DF2": {"bonded": "O to 3 Rh", "bonded_on_the_clean_face": "O to 3 Rh", "bonds_to_the_slab_Å": {"O5–Rh(s)": [2.11, 2.19, 2.26]}, "own_bonds_Å": {"C1–H2": 1.1, "C1–H3": 1.1, "C1–H4": 1.1, "C1–O5": 1.42}, "bader_charge_e": -0.46, "bader_charges_e": {"C1": 0.49, "H2": 0.02, "H3": 0.01, "H4": 0.01, "O5": -0.99}, "work_function_eV": {"the_layer_alone": 4.13, "with_it": 3.95}, "wavenumbers_cm-1": "92 145 158 239 281 327 984 1111 1117 1395 1424 1426 2893 2957 2981", "to_the_nearest_spectators_Å": ["H4–H(l) 2.12", "H2–H(l) 2.29", "H3–H(l) 2.43"], "structure_Å": "C1 0.00 0.00 2.71; H2 -0.20 1.02 3.07; H3 -0.91 -0.62 2.85; H4 0.83 -0.44 3.29; O5 0.34 0.04 1.33; Rh(s) -0.91 0.81 -0.18; Rh(s) 0.43 -1.54 -0.20; Rh(s) 1.84 0.82 -0.18; H(l) 2.67 -1.02 2.40; H(l) -0.28 3.20 2.39; H(l) -3.17 0.14 2.40"}, "run_times": ["a search for a fragment's layers with the learned potential PET-MAD (136 atoms): 3,012 s on 16 vCPUs (AMD EPYC).", "anneals by molecular dynamics, and relaxations with a learned potential, and not DFT (88 atoms): 107 s on one shared H100.", "relaxations with a learned potential, and not DFT, 2 runs (88 to 93 atoms): 1 to 2 s each on one shared H100.", "rev-vdW-DF2 relaxation of a slab in our DFT code, 10 runs (88 to 93 atoms): 83 to 278 s each on 16 vCPUs (AMD EPYC, Intel Xeon).", "rev-vdW-DF2 single point on a slab in our DFT code, with a search for lower electronic states, 4 runs (88 to 93 atoms): 24 to 525 s each on 16 vCPUs (AMD EPYC, Intel Xeon).", "a search for a fragment's poses with the learned potential PET-MAD (69 atoms): 113 s on 16 vCPUs (AMD EPYC).", "a search for a fragment's poses among spectators with the learned potential PET-MAD (93 atoms): 684 s on 16 vCPUs (Intel Xeon).", "r²SCAN+rVV10 single point on a slab in our DFT code, with a search for lower electronic states, 2 runs (88 to 93 atoms): 127 to 296 s each on 16 vCPUs (AMD EPYC, Intel Xeon).", "optB88-vdW single point on a slab in our DFT code, with a search for lower electronic states, 2 runs (88 to 93 atoms): 51 to 74 s each on 16 vCPUs (AMD EPYC).", "RPBE single point on a slab in our DFT code, with a search for lower electronic states, 2 runs (88 to 93 atoms): 41 to 52 s each on 16 vCPUs (AMD EPYC, Intel Xeon).", "rev-vdW-DF2 force constants of an adsorbate by finite differences in our DFT code (93 atoms): 774 s on 16 vCPUs (Intel Xeon)."]}